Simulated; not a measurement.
{"material": "amorphous SiO₂/largely crystalline HfO₂ with an oxide layer of 75% C and 25% La", "family": "dipole layers between amorphous silica and largely crystalline hafnia", "design": {"dopant": "La", "codopant": "C", "share": 75}, "added_cations_1e14_per_cm2": {"C": 5.44, "La": 1.81}, "method": "Learned potentials made this structure. NEP89 quenched the two films, and PET-MAD relaxed them, and then, with every mass set to 25 u, melted the middle of the stack at 5000 K, held it at 3200 K for 4.5 ps, cooled it to 1400 K in 9 ps and then to 100 K, and relaxed it. r²SCAN at 500 eV (PAW, Γ point, dipole correction) then relaxed it for up to 12 steps, towards 0.12 eV/Å. Atoms tagged 0 stayed where the potentials put them, and those tagged 2 moved as one body. The undoped stacks' and crystalline oxides' values were calculated beforehand in the DFT code, with the same PAW files. A threshold shift is the vacuum step of a blank, which is the same stack with a layer of HfO₂, less this stack's. In trials with C alone, no chain of bonds joined the silica to the hafnia in 12 of 16 cells. The shift of such a cell is that of two separate faces with the oxide between them, and not of a bonded gate stack. About half of the carbon was free CO₂.", "check_against_measurements": "This method missed its check: for six elements, differences between mean shifts were 0.32 V off, where 0.25 was allowed and predicting no change gives 0.44. That supports a large change's direction, and not its size. The other quantities are unchecked.", "limits": "There is no silicon channel, gate metal or fixed charge, and the layer was put at the interface by hand. The potentials have no explicit long-range electrostatics. PET-MAD's energies favour large dipoles more than r²SCAN's do, so it probably exaggerates differences between layers. The slab's free faces can set its gap. The melt's height is fixed by an assumed volume for each oxide, which the added thickness mostly repeats.", "note": "This is one small glass. Its step scatters from glass to glass by 0.6 to 1.2 V, depending on the layer, so only the mean of many is a prediction. A state's shares are as the DFT code divides it among the atoms, and another division would give other shares.", "zero_of_the_shifts": "The blank only adds HfO₂ to HfO₂, which should shift nothing, yet its vacuum step lies 0.26 ± 0.05 V from that of the stack with no layer, for an unknown cause. So the zero of these shifts is unsure by about that much, and those from the blank were mostly more negative than the measured ones.", "r2SCAN": {"vacuum_step_hafnia_less_silica_eV": -0.36, "slab_gap_eV": 4.06, "highest_filled_state_shares": {"Si": 0.0, "O": 0.96, "Hf": 0.04, "C": 0.0, "La": 0.0}, "lowest_empty_state_shares": {"Si": 0.04, "O": 0.37, "Hf": 0.14, "C": 0.24, "La": 0.22}, "threshold_shift_V": -1.012, "largest_force_left_eV_per_angstrom": 1.215, "dopants": {"C": {"effective_coordination_number": 2.48, "oxygen_bond_angstrom": 1.223, "share_of_its_oxygens_on_Si": 0.07, "share_of_its_oxygens_on_Hf": 0.6}, "La": {"effective_coordination_number": 5.43, "oxygen_bond_angstrom": 2.336, "share_of_its_oxygens_on_Si": 0.25, "share_of_its_oxygens_on_Hf": 0.75}}, "Si_O_Si_bridges": 44, "oxygens_on_one_Si": 7, "O_O_bonds": 0}, "structure_from_the_learned_potentials": {"cell_angstrom": [10.5, 10.5, 30.0], "elements": "Si Si Si O Si O Si O O O O Si Si Si Si O O Si O Si Si O O Si O Si O O Si O O Si O Si O Si Si O Si Si Si O O O O O O O O Si O O O O Si O O O O O O O O O O O O O O O O O O Hf Hf O O O O O O O O O Hf O O O O O O O O Hf O O O Hf O Hf O O Hf O Hf Hf Hf O O O Hf O O Hf Hf O O Hf O O Hf Hf O O O Hf Hf O O Hf Hf O Hf O O O O Hf Hf O O Hf O O O C La C C O O O O C O O O O La O C O O O O C O", "tags": "10111100011101110101110110100110100001000111000001010100100100000101011121111211211122212221211122121122112222222211222211212111121121211212122111111111111111111111111", "positions_angstrom": [[2.854, 6.28, 11.501], [4.583, 10.281, 6.159], [5.638, 5.151, 12.102], [9.258, 10.252, 12.336], [6.138, 7.864, 11.035], [8.275, 3.942, 10.106], [7.96, 3.932, 8.545], [3.571, 0.845, 5.401], [2.392, 4.998, 7.663], [2.142, 2.286, 12.223], [5.923, 7.143, 9.626], [8.529, 6.399, 11.99], [2.43, 1.911, 5.918], [2.24, 0.89, 11.373], [4.578, 3.12, 10.42], [0.744, 0.602, 10.938], [4.439, 0.126, 7.762], [1.766, 3.642, 11.396], [9.932, 1.533, 7.418], [9.2, 3.609, 11.385], [9.847, 10.358, 10.828], [4.273, 5.986, 12.253], [4.771, 2.489, 8.94], [3.52, 8.84, 12.45], [5.525, 4.432, 10.65], [3.667, 1.329, 8.564], [3.038, 6.414, 9.882], [2.744, 3.464, 5.49], [8.448, 7.494, 6.716], [8.148, 6.052, 15.881], [2.858, 10.281, 12.366], [3.612, 7.319, 6.446], [1.822, 5.141, 12.03], [7.721, 10.218, 5.978], [0.664, 5.128, 5.797], [2.115, 6.365, 8.495], [6.062, 6.389, 8.185], [10.23, 8.907, 10.197], [2.249, 4.91, 6.038], [8.604, 1.15, 8.271], [9.87, 1.815, 5.814], [3.01, 3.654, 10.343], [7.243, 8.868, 11.561], [8.892, 6.739, 10.456], [9.361, 3.34, 5.476], [0.924, 1.578, 5.349], [7.606, 2.42, 8.086], [9.434, 7.773, 7.994], [8.337, 8.736, 5.676], [9.941, 7.503, 9.477], [4.711, 6.505, 7.324], [4.981, 2.11, 11.597], [7.852, 10.403, 7.59], [6.766, 6.427, 11.894], [9.651, 4.77, 6.22], [9.295, 4.494, 7.792], [0.676, 6.498, 9.226], [6.132, 10.405, 5.632], [3.072, 6.178, 5.39], [9.044, 4.937, 12.354], [4.128, 8.732, 5.86], [7.008, 7.414, 7.41], [8.808, 6.131, 5.886], [6.715, 4.896, 8.174], [2.352, 7.602, 7.456], [8.942, 7.416, 13.148], [8.712, 0.802, 5.234], [2.409, 7.699, 12.198], [2.51, 1.845, 7.545], [8.932, 0.73, 9.796], [6.111, 4.279, 13.315], [0.242, 3.479, 10.876], [8.603, 1.645, 24.692], [9.162, 1.764, 19.153], [6.372, 10.381, 20.846], [7.588, 1.42, 20.386], [7.54, 8.809, 20.45], [8.573, 3.396, 22.738], [10.318, 4.973, 21.085], [8.47, 10.121, 15.347], [0.918, 8.631, 24.766], [10.271, 8.744, 21.03], [5.21, 3.271, 19.126], [7.559, 5.129, 20.957], [4.727, 5.133, 23.222], [8.606, 8.638, 24.702], [8.57, 10.385, 22.746], [8.556, 0.902, 17.199], [5.847, 3.387, 22.926], [3.357, 1.638, 24.704], [8.576, 6.896, 22.736], [10.279, 1.689, 20.97], [0.603, 6.89, 22.937], [3.791, 1.606, 19.457], [4.826, 6.869, 19.409], [5.103, 8.676, 21.129], [3.358, 8.629, 24.692], [7.317, 6.887, 24.318], [2.679, 3.199, 18.899], [9.983, 5.142, 23.223], [4.031, 8.028, 17.167], [2.46, 8.895, 20.751], [7.311, 3.391, 24.318], [3.324, 6.867, 22.744], [6.4, 6.87, 20.628], [1.12, 10.42, 20.528], [9.983, 8.636, 23.235], [3.317, 10.39, 22.747], [3.318, 3.378, 22.738], [3.356, 5.124, 24.698], [9.983, 1.639, 23.23], [0.916, 1.64, 24.76], [0.913, 5.139, 24.756], [7.314, 10.389, 24.326], [8.109, 9.163, 13.456], [2.489, 4.962, 20.561], [0.595, 3.389, 22.94], [2.068, 10.385, 24.336], [6.167, 8.634, 24.75], [0.596, 10.386, 22.952], [6.543, 3.357, 20.645], [3.971, 4.872, 19.252], [6.162, 5.138, 24.748], [5.133, 5.007, 21.04], [8.603, 5.146, 24.689], [9.018, 5.149, 19.532], [3.875, 8.854, 19.326], [0.356, 3.604, 14.736], [10.151, 10.386, 19.094], [2.066, 6.881, 24.329], [9.117, 8.462, 19.237], [10.4, 3.404, 18.978], [4.726, 1.638, 23.228], [6.039, 10.162, 13.81], [6.164, 1.644, 24.751], [7.906, 3.486, 19.05], [2.295, 1.618, 20.862], [4.734, 8.633, 23.226], [1.236, 3.345, 20.509], [5.842, 10.388, 22.942], [5.093, 1.657, 21.137], [2.067, 3.385, 24.327], [5.849, 6.883, 22.927], [10.208, 6.799, 19.006], [3.056, 0.823, 9.969], [5.535, 8.993, 14.046], [1.38, 6.913, 20.682], [9.74, 3.353, 14.889], [4.045, 1.659, 15.914], [5.214, 10.434, 19.196], [2.611, 0.02, 18.922], [4.726, 8.545, 11.42], [8.578, 2.409, 12.205], [8.522, 10.24, 16.646], [2.418, 7.445, 18.493], [8.621, 3.091, 15.071], [3.946, 1.796, 14.77], [3.466, 5.826, 17.388], [6.59, 2.082, 13.146], [6.326, 8.053, 14.277], [7.11, 5.584, 16.106], [8.51, 9.166, 17.352], [7.736, 6.755, 19.086], [4.185, 1.516, 17.051], [4.234, 8.795, 13.971], [3.313, 7.08, 17.591], [6.092, 5.091, 16.353]]}, "structure_after_r2SCAN": {"cell_angstrom": [10.5, 10.5, 30.0], "elements": "Si Si Si O Si O Si O O O O Si Si Si Si O O Si O Si Si O O Si O Si O O Si O O Si O Si O Si Si O Si Si Si O O O O O O O O Si O O O O Si O O O O O O O O O O O O O O O O O O Hf Hf O O O O O O O O O Hf O O O O O O O O Hf O O O Hf O Hf O O Hf O Hf Hf Hf O O O Hf O O Hf Hf O O Hf O O Hf Hf O O O Hf Hf O O Hf Hf O Hf O O O O Hf Hf O O Hf O O O C La C C O O O O C O O O O La O C O O O O C O", "tags": "10111100011101110101110110100110100001000111000001010100100100000101011121111211211122212221211122121122112222222211222211212111121121211212122111111111111111111111111", "positions_angstrom": [[2.836, 6.268, 11.507], [4.583, 10.281, 6.159], [5.619, 5.138, 12.096], [9.277, 10.225, 12.3], [6.114, 7.838, 11.009], [8.239, 3.87, 10.11], [7.96, 3.932, 8.545], [3.571, 0.845, 5.401], [2.392, 4.998, 7.663], [2.113, 2.274, 12.2], [5.872, 7.123, 9.613], [8.512, 6.324, 11.924], [2.43, 1.911, 5.918], [2.238, 0.88, 11.354], [4.538, 3.128, 10.404], [0.758, 0.57, 10.885], [4.439, 0.126, 7.762], [1.734, 3.627, 11.374], [9.932, 1.533, 7.418], [9.175, 3.541, 11.383], [9.859, 10.329, 10.8], [4.25, 5.959, 12.259], [4.771, 2.489, 8.94], [3.506, 8.829, 12.456], [5.491, 4.427, 10.642], [3.667, 1.329, 8.564], [3.026, 6.415, 9.888], [2.744, 3.464, 5.49], [8.448, 7.494, 6.716], [7.73, 5.56, 15.726], [2.851, 10.272, 12.346], [3.612, 7.319, 6.446], [1.795, 5.124, 12.008], [7.721, 10.218, 5.978], [0.664, 5.128, 5.797], [2.115, 6.365, 8.495], [6.062, 6.389, 8.185], [10.227, 8.86, 10.202], [2.249, 4.91, 6.038], [8.604, 1.15, 8.271], [9.87, 1.815, 5.814], [2.97, 3.644, 10.312], [7.254, 8.838, 11.436], [8.864, 6.666, 10.388], [9.361, 3.34, 5.476], [0.924, 1.578, 5.349], [7.606, 2.42, 8.086], [9.434, 7.773, 7.994], [8.337, 8.736, 5.676], [9.932, 7.468, 9.468], [4.711, 6.505, 7.324], [4.903, 2.109, 11.581], [7.852, 10.403, 7.59], [6.756, 6.392, 11.853], [9.651, 4.77, 6.22], [9.295, 4.494, 7.792], [0.671, 6.473, 9.212], [6.132, 10.405, 5.632], [3.072, 6.178, 5.39], [9.004, 4.872, 12.325], [4.128, 8.732, 5.86], [7.008, 7.414, 7.41], [8.808, 6.131, 5.886], [6.715, 4.896, 8.174], [2.352, 7.602, 7.456], [8.98, 7.338, 13.05], [8.712, 0.802, 5.234], [2.398, 7.686, 12.202], [2.51, 1.845, 7.545], [8.936, 0.712, 9.786], [6.113, 4.246, 13.283], [0.214, 3.45, 10.856], [8.3, 0.882, 24.322], [8.873, 1.04, 18.913], [6.054, 9.626, 20.479], [7.281, 0.685, 20.112], [7.243, 8.067, 20.106], [8.269, 2.632, 22.368], [10.037, 4.221, 20.728], [8.554, 9.662, 15.206], [0.615, 7.868, 24.396], [9.985, 7.986, 20.666], [4.925, 2.505, 18.744], [7.255, 4.386, 20.612], [4.424, 4.37, 22.852], [8.303, 7.874, 24.332], [8.267, 9.621, 22.376], [8.15, 0.264, 17.076], [5.544, 2.623, 22.556], [3.054, 0.874, 24.334], [8.272, 6.132, 22.366], [10.012, 0.933, 20.65], [0.299, 6.126, 22.566], [3.493, 0.851, 19.088], [4.545, 6.1, 19.015], [4.8, 7.914, 20.744], [3.055, 7.865, 24.322], [7.013, 6.123, 23.948], [2.391, 2.428, 18.522], [9.68, 4.378, 22.853], [3.723, 7.248, 16.767], [2.186, 8.133, 20.353], [7.008, 2.627, 23.948], [3.02, 6.103, 22.374], [6.089, 6.12, 20.262], [0.855, 9.659, 20.17], [9.68, 7.873, 22.865], [3.014, 9.627, 22.377], [3.015, 2.614, 22.368], [3.053, 4.361, 24.328], [9.68, 0.875, 22.86], [0.613, 0.876, 24.39], [0.61, 4.376, 24.386], [7.011, 9.625, 23.956], [8.132, 9.058, 13.331], [2.21, 4.206, 20.168], [0.292, 2.625, 22.57], [1.764, 9.621, 23.965], [5.864, 7.871, 24.38], [0.293, 9.623, 22.582], [6.235, 2.61, 20.296], [3.687, 4.111, 18.857], [5.859, 4.374, 24.377], [4.826, 4.248, 20.661], [8.3, 4.382, 24.319], [8.719, 4.409, 19.198], [3.582, 8.097, 18.913], [0.17, 3.013, 14.622], [9.875, 9.653, 18.755], [1.763, 6.117, 23.959], [8.828, 7.726, 18.922], [10.115, 2.657, 18.642], [4.423, 0.875, 22.858], [6.101, 10.117, 13.804], [5.861, 0.88, 24.381], [7.616, 2.735, 18.74], [2.014, 0.859, 20.493], [4.431, 7.869, 22.855], [0.966, 2.601, 20.155], [5.539, 9.624, 22.571], [4.782, 0.894, 20.765], [1.764, 2.621, 23.957], [5.545, 6.12, 22.557], [9.902, 6.059, 18.659], [3.065, 0.805, 9.957], [5.553, 8.956, 13.978], [1.095, 6.151, 20.321], [9.559, 2.823, 14.862], [3.98, 1.341, 15.603], [4.92, 9.678, 18.803], [2.319, -0.733, 18.538], [4.722, 8.53, 11.435], [8.606, 2.341, 12.242], [8.298, 9.645, 16.474], [2.116, 6.674, 18.107], [8.438, 2.63, 15.136], [4.086, 1.867, 14.57], [3.146, 5.047, 16.991], [6.543, 2.037, 13.081], [6.283, 7.951, 14.08], [6.799, 4.947, 16.051], [8.184, 8.523, 17.06], [7.437, 6.017, 18.742], [3.877, 0.784, 16.626], [4.231, 8.85, 13.963], [2.999, 6.304, 17.198], [5.891, 4.296, 16.376]]}, "run_times": ["melt and quench of 2 cells with the learned potential PET-MAD, 64 runs (167 atoms): 2,798 to 6,594 s each on 4 vCPUs (AMD EPYC, Intel Xeon).", "r²SCAN relaxation, 121 runs (167 atoms): 194 to 1,022 s each on 16 vCPUs (AMD EPYC, Intel Xeon).", "HSE06 single point, 4 runs (167 atoms): 457 to 934 s each on 16 vCPUs (AMD EPYC, Intel Xeon)."]}